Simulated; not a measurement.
{"formula": "Nb2GeSiSb2", "space_group": "P-4m2", "property": "plasma frequency and Fermi velocity", "method": {"name": "r²SCAN", "program": "The DFT code and BoltzTraP2 26.3.1", "known_error": "In our tests on 28 metals, its plasma frequencies missed the measured ones by 13% in the median and were mostly too high, most of all in the magnets Fe and FeSn, at 1.7 and 2.6 times the measured."}, "notes": ["BoltzTraP2 interpolated the bands from 440 irreducible k-points. The sums over the Fermi surface are at 300 K, without spin–orbit coupling. The plasma frequency is Drude's, unscreened. All electrons are taken to have one mean free path λ, which isn't calculated. Correlations that make electrons heavier are left out."], "values": {"plasma_frequency_eV": 2.24, "rms_fermi_velocity_1e5_m_per_s": 4.55, "resistivity_times_mean_free_path_1e-16_ohm_m2": 47.8, "lowest_plasma_frequency_eV": 2.14, "highest_plasma_frequency_eV": 2.28, "resistivity_times_mean_free_path_along_best_axis_1e-16_ohm_m2": 44.1, "resistivity_times_mean_free_path_along_worst_axis_1e-16_ohm_m2": 57.8}, "structure": {"cell": {"a": 3.692, "c": 8.228}, "sites": [["Nb", "2g", 0, 0.5, 0.2422], ["Ge", "1a", 0, 0, 0], ["Si", "1b", 0.5, 0.5, 0], ["Sb", "2g", 0, 0.5, 0.6149]], "relaxed_in": "r²SCAN", "starting_structure": "a calculated one from the Open Quantum Materials Database"}, "ground_state": {"method": "r²SCAN", "program": "dft", "energy_above_hull_meV_per_atom": 6, "magnetic_order": "none"}, "notes_on_the_results": {"notes": ["The plasma frequency is 2.28 eV in the ab plane and 2.14 along c, with a root mean square of 2.24. On their own k-mesh, these sums have 0.17 states per eV and atom at the Fermi level.", "The resistivity times λ is 44.1 × 10⁻¹⁶ Ω m² in the ab plane and 57.8 along c, with a harmonic mean of 47.8."]}, "run_times": {"this_property": ["r²SCAN single point with band energies, 2 runs (6 atoms, 384 k-points): 16 s (bands at 75 k-points) and 20 s (bands at 180 k-points) on 4 vCPUs (AMD EPYC).", "r²SCAN single point with band energies, 3 runs (6 atoms, 384 k-points): from 9 s (bands at 320 k-points) to 13 s (bands at 440 k-points) on 16 vCPUs (AMD EPYC), summing to 33 s.", "BoltzTraP2, band interpolation and Boltzmann transport, 3 runs (6 atoms, 5 bands): from 3 s (75 irreducible k-points) to 5 s (440 irreducible k-points) on 4 vCPUs (AMD EPYC), summing to 12 s.", "Together these used 12 vCPU-minutes."]}}